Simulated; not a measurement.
{"formula": "Cs2CdGe3Se8", "space_group": "P2_12_12_1", "property": "relaxed structure and ground state", "method": {"name": "r²SCAN+D4", "program": "dft", "in_general": "The crystal is relaxed with density functional theory in a plane-wave PAW code, using r²SCAN+D4, with spin. That is r²SCAN, a meta-GGA functional, with the D4 correction for dispersion forces. DFT starts from a learned potential's guess (PET-MAD or PET-OMat) where that lies near the starting structure, and from the starting structure too where the guess goes far. A few collinear magnetic orders are tried wherever a moment survives, and the relaxation keeps the starting symmetry unless such an order lowers it. All this is at 0 K, for perfectly ordered crystals, without zero-point energy, spin–orbit coupling or a Hubbard U. D4 adds an attraction between pairs of atoms, whose strength goes by their elements, their numbers of neighbours and their estimated charges, and a term for triples. For many elements the pairs' strength can change abruptly with the number of neighbours, which put steps of up to 40 meV per atom in the energies of their measured crystals as we scaled the cells. Such steps turned up with Be, Na, Mg, K, Ca, Cr, Mn, Fe, Co, Ni, Rb, Sr, Tc, Ru, Pd, In, Sn, Cs, Ba, Eu, Re, Os, Tl and Pb, though seldom with some of them. Smaller ones, of up to about 7 meV per atom, also turned up with some of the other elements, most often Mo and W."}, "notes": ["The dispersion term of r²SCAN+D4 can change abruptly with an atom's number of neighbours. As we scaled measured crystals' cells, this put steps of up to 5 meV per atom in the energies of some with Cs. We didn't check this crystal or its elements' references for such a step. One could make its cell and energy wrong."], "structure": {"cell": {"a": 7.754, "b": 12.812, "c": 17.9}, "sites": [["Cs", "4a", 0.2278, 0.1914, 0.3476], ["Cs", "4a", 0.2449, 0.1209, 0.9484], ["Cd", "4a", 0.0177, 0.0004, 0.6531], ["Ge", "4a", 0.0189, 0.5281, 0.3453], ["Ge", "4a", 0.2351, 0.5525, 0.6755], ["Ge", "4a", 0.2415, 0.5601, 0.0171], ["Se", "4a", 0.0025, 0.9151, 0.2633], ["Se", "4a", 0.0019, 0.405, 0.4481], ["Se", "4a", 0.0056, 0.1262, 0.7704], ["Se", "4a", 0.0118, 0.1237, 0.5333], ["Se", "4a", 0.2145, 0.3716, 0.6401], ["Se", "4a", 0.2238, 0.1341, 0.1511], ["Se", "4a", 0.2319, 0.3789, 0.0511], ["Se", "4a", 0.2406, 0.3661, 0.842]], "relaxed_in": "r²SCAN+D4", "starting_structure": "a measured one from the Crystallography Open Database", "before_relaxation": {"space_group": "P2_12_12_1", "cell": {"a": 7.705, "b": 12.682, "c": 17.821}, "sites": [["Cs", "4a", 0.2319, 0.1877, 0.3469], ["Cs", "4a", 0.2455, 0.1227, 0.9483], ["Cd", "4a", 0.0206, 0.0009, 0.6529], ["Ge", "4a", 0.0205, 0.527, 0.3455], ["Ge", "4a", 0.2355, 0.5508, 0.6759], ["Ge", "4a", 0.2397, 0.5618, 0.0166], ["Se", "4a", 0.002, 0.9136, 0.2626], ["Se", "4a", 0.0029, 0.4026, 0.4477], ["Se", "4a", 0.0079, 0.1244, 0.7716], ["Se", "4a", 0.0149, 0.1254, 0.5337], ["Se", "4a", 0.2187, 0.3691, 0.6398], ["Se", "4a", 0.2219, 0.1349, 0.1502], ["Se", "4a", 0.2316, 0.3803, 0.0514], ["Se", "4a", 0.2381, 0.3667, 0.8421]]}}, "values": {"volume_Å3_per_atom": 31.75, "density_g_per_cm3": 4.59, "formation_energy_eV_per_atom": -0.741, "band_gap_eV": 1.92, "least_direct_gap_eV": 1.92, "magnetic_order": "none"}, "measured": ["Measured at an unlisted temperature: a = 7.705 Å, b = 12.682 Å and c = 17.821 Å (Morris et al., Chemistry of Materials, 2013; COD 4001810). The relaxed volume is 2.1% larger. In the measured cell, the relaxed fractional coordinates put every atom within 0.06 Å of its measured place."], "notes_on_the_results": {"notes": ["Relaxed Cs₂CdGe₃Se₈: space group P2_12_12_1, 56 atoms in the primitive cell, 31.75 Å³ per atom, 4.59 g/cm³", "Neighbours: Cs1 has 10 Se at 3.59 to 4.41 Å, 1 Cs at 4.40 Å and 5 Ge at 4.41 to 4.68 Å [1 more Se at 4.77 Å]. Cs2 has 9 Se at 3.63 to 3.98 Å. Cd has 4 Se (2 at 2.64, 1 at 2.65 and 1 at 2.66 Å) [CdSe₄ tetrahedron, angles 99 to 116°]. Ge1, Ge2 and Ge3 have 4 Se at 2.30 to 2.43 Å [GeSe₄ tetrahedron, angles 97 to 117°]. Se1 and Se7 have 2 Ge at 2.38 to 2.43 Å (83 to 102° apart) and 3 Cs at 3.78 to 4.23 Å. Se2 has 2 Ge at 2.38 and 2.43 Å (103° apart) and 3 Cs (1 at 3.71, 1 at 3.84 and 1 at 4.41 Å). Se3 and Se6 have 1 Ge at 2.30 to 2.32 Å, 1 Cd at 2.64 to 2.65 Å (Ge–Se–Cd 96 to 103°) and 2 Cs at 3.59 to 3.82 Å. Se4 has 1 Ge at 2.31 Å, 1 Cd at 2.66 Å (Ge–Se–Cd 97°) and 3 Cs (1 at 3.82, 1 at 3.87 and 1 at 3.96 Å). Se5 has 2 Ge at 2.39 and 2.41 Å (83° apart) and 2 Cs at 3.87 and 4.07 Å. Se8 has 1 Ge at 2.31 Å, 1 Cd at 2.64 Å (Ge–Se–Cd 103°) and 1 Cs at 3.67 Å. The shortest Ge–Ge distance is 3.19 Å and Cd–Ge 3.70 Å.", "Formation energy: −0.741 eV per atom, from bcc Cs (space group Im-3m), hcp Cd (space group P6_3/mmc), Ge (space group Fd-3m) and trigonal Se (space group P3_121).", "Magnetism: no moments survive from a start with parallel spins.", "Band gap (r²SCAN+D4): 1.92 eV, direct, at a point near k = (0, 0.27, 0). The conduction bands are as low at Γ, to within 0.01 eV. Here k is in the reciprocal axes of the conventional cell."]}, "run_times": {"this_calculation": ["The learned potential PET-MAD, first guess at the structure, which DFT may not use (56 atoms): 22 s on 4 vCPUs (AMD EPYC).", "r²SCAN+D4 single point, 2 runs (56 atoms): 64 s (6 k-points, spin-polarised) and 2.2 min (45 k-points) on 16 vCPUs (AMD EPYC).", "r²SCAN+D4 relaxation (56 atoms, 6 k-points, 6 steps): 1.9 min on 16 vCPUs (AMD EPYC).", "r²SCAN+D4 single point with band energies, 3 runs (56 atoms, 6 k-points): from 1.9 min (bands at 28 k-points) to 5.0 min (bands at 19 k-points) on 16 vCPUs, summing to 9.4 min.", "Together these used 3.9 vCPU-hours."]}}